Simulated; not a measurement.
{"formula": "TlCdHfF7", "space_group": "Cmcm", "property": "band gap", "method": {"name": "HSE06, without phonons or spin–orbit coupling, but for the values that name the coupling", "program": "dft", "known_error": "In our tests on ten halides of Tl or Pb, HSE06 without spin–orbit coupling missed the measured gap by 0.3 eV on average, either way."}, "notes": ["The change that spin–orbit coupling makes to the gap is from HSE06 made self-consistent with it.", "In our tests on five halides of Tl or Pb, HSE06's gap with the coupling was 0.4 to 1.0 eV narrower than the measured one.", "Coordinates of k are in the reciprocal axes of the conventional cell."], "values": {"band_gap_eV": 6.36, "gap_type": "direct", "valence_top_at": "zone-boundary point k = (0, 1, 0)", "conduction_bottom_at": "zone-boundary point k = (0, 1, 0)", "least_direct_gap_eV": 6.36, "band_gap_with_spin_orbit_eV": 6.17, "least_direct_gap_with_spin_orbit_eV": 6.17}, "structure": {"cell": {"a": 6.815, "b": 11.052, "c": 8.491}, "sites": [["Tl", "4a", 0, 0, 0], ["Cd", "4c", 0, 0.3082, 0.25], ["Hf", "4c", 0, 0.6932, 0.25], ["F", "4c", 0, 0.5101, 0.25], ["F", "8f", 0, 0.2967, 0.5141], ["F", "8g", 0.1767, 0.8489, 0.25], ["F", "8g", 0.2055, 0.1415, 0.25]], "relaxed_in": "r²SCAN", "starting_structure": "a calculated one from the Materials Project"}, "ground_state": {"method": "r²SCAN", "program": "dft", "energy_above_hull_meV_per_atom": 0, "band_gap_eV": 5.59, "band_gap_with_spin_orbit_eV": 5.38, "magnetic_order": "none"}, "run_times": {"this_property": ["HSE06 single point with band energies (20 atoms, 3×3×3 k-mesh, bands at 5 k-points): 23 s on 16 vCPUs (AMD EPYC).", "HSE06 single point (20 atoms, 16 k-points): 12 s on 16 vCPUs (AMD EPYC).", "HSE06+SOC single point (20 atoms, 16 k-points): 96 s on 16 vCPUs (AMD EPYC).", "Together these used 35 vCPU-minutes."]}}